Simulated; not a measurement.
{"formula": "Sr2ScAlS5", "space_group": "Cmc2_1", "property": "spin–orbit splittings at the band edges", "method": {"name": "r²SCAN with spin–orbit coupling", "program": "dft", "known_error": "In our tests on 11 semiconductors with no atom heavier than tellurium, r²SCAN's split-off energies were typically 5% under the measured ones (in Carrier and Wei, arXiv:cond-mat/0403409), while its gaps are usually too narrow, and its spin splittings have had only one test against measurement (Sakano et al., arXiv:1205.3005)."}, "notes": ["The bands, and so the gap, were made self-consistent with spin–orbit coupling, with no atom moved.", "Coordinates of k are in the reciprocal axes of the conventional cell.", "The remaining notes are on the crystal's structure and ground state.", "The gap in r²SCAN is typically 20 to 30% too narrow, by our tests."], "caution": "Some of these results are doubtful; see the notes after them.", "values": {"r²SCAN_gap_without_the_coupling_eV": 2.32, "r²SCAN_gap_with_the_coupling_eV": 2.31, "valence_top_at": "Γ", "conduction_bottom_at": "zone-boundary point k = (0, 1, 0)", "valence_spin_splitting_meV": 0, "valence_spin_splitting_coefficient_α_eV_Å": "under 0.05", "conduction_spin_splitting_meV": 0, "conduction_spin_splitting_coefficient_α_eV_Å": "under 0.05"}, "structure": {"cell": {"a": 3.864, "b": 17.317, "c": 12.316}, "sites": [["Sr", "4a", 0, 0.1164, 0], ["Sr", "4a", 0, 0.1298, 0.3616], ["Sc", "4a", 0, 0.2101, 0.6544], ["Al", "4a", 0, 0.4393, 0.2479], ["S", "4a", 0, 0.0495, 0.647], ["S", "4a", 0, 0.2919, 0.0176], ["S", "4a", 0, 0.3132, 0.3019], ["S", "4a", 0, 0.3516, 0.6769], ["S", "4a", 0, 0.5007, 0.4039]], "relaxed_in": "r²SCAN", "starting_structure": "a calculated one from the Alexandria database"}, "ground_state": {"method": "r²SCAN", "program": "dft", "energy_above_hull_meV_per_atom": 12, "magnetic_order": "none"}, "notes_on_the_results": {"notes": ["Without the coupling, the valence edge at Γ has three levels within 99 meV. With it, the second pair of levels there lies 63 meV lower than the first, and the third 128 meV lower. The closest fit to one threefold level has a split-off energy of 66 meV. That doesn't count as a value, since without the coupling another level lies only 149 meV beyond them, and may be among those pairs.", "Without the coupling, the conduction edge isn't a threefold level that lies clear of the other bands, so it gets no split-off energy.", "Spins at the valence edge: the band's two branches lie within 1 meV of each other. Near Γ they have no splitting that is linear in k, or one with a coefficient under 0.05 eV Å. The fit gives about 0.049, which is too small to be resolved here.", "Spins at the conduction edge: the band's two branches lie within 1 meV of each other. Near the zone-boundary point k = (0, 1, 0) they have no splitting that is linear in k, or one with a coefficient under 0.05 eV Å. The fit gives about 0.010, which is too small to be resolved here."]}, "run_times": {"this_property": ["r²SCAN+SOC single point with band energies (18 atoms, 24 k-points, with a search for the band edges over many further k-points): 88 s on 16 vCPUs (AMD EPYC)."]}}